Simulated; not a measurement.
{"formula": "Ag2PoBr8", "space_group": "C2/m", "property": "orbital make-up of the electronic states", "method": {"name": "r²SCAN+rVV10, with Löwdin's projections of the states", "program": "our DFT code", "known_error": "In our tests on 61 crystals, our DFT code and VASP agreed within 0.05 eV on a centre and 1 point on a share nine times in ten, but another choice of orbitals often changes a share by 10 to 60% of itself, and typically moves a centre by 0.1 eV, or by 0.3 for an early metal's d and 0.7 for a metal's p."}, "notes": ["Our DFT code projects the states on free atoms' orbitals, made orthogonal by Löwdin's method, and our own script averages over energy, so counts and shares are approximate.", "A shell's centre is the mean energy of the middle 80% of its filled states, over all its element's atoms, and its marks are the means around their 10% and 90% points. Its count includes its share of the bonds, so a formally empty shell has one too.", "Energies are from the valence-band top, and states are counted down to −12 eV, or −17 for Po 6p and Br 4p. A shell may have gaps between its marks, so its centre is a mean and needn't be a level. Weight in a distant band can pull a mark far out, and the centre too.", "The shares of the highest filled and the lowest empty state are means over any states that are degenerate with them. Those within 0.3 eV can differ, since a flatter band nearby can outweigh that state.", "The rest of the states lies in shells that aren't named, such as most elements' outer s, or in no orbital, as between the atoms. Most metals' empty p shells aren't projected on, so their neighbours' counts and shares take in part of that weight.", "These states are calculated without spin–orbit coupling, which would split Br 4p and Po 6p.", "The remaining notes are on the crystal's structure and ground state.", "Nearly all the compounds of Po from which the hull is built are copies of like elements' compounds, so a missing competing phase is likelier than usual.", "Without spin–orbit coupling, the gap in r²SCAN+rVV10 of a compound of Pb, Bi or Po can be far wider than the real one, as it is in PbTe and Bi₂Te₃.", "With spin–orbit coupling a gap in r²SCAN+rVV10 is usually too narrow, so it needn't be nearer the real one than the gap without."], "values": {"filled_shells": {"Ag 4d": {"electrons_per_atom": 9.9, "centre_eV": -2.47, "lower_mark_eV": -3.5, "upper_mark_eV": -0.8}, "Po 6p": {"electrons_per_atom": 2.7, "centre_eV": null, "lower_mark_eV": null, "upper_mark_eV": -3.3}, "Br 4p": {"electrons_per_atom": 5.3, "centre_eV": -1.95, "lower_mark_eV": -4.3, "upper_mark_eV": -0.4}}, "shares_within_0.3_eV_of_the_valence_band_top_percent": {"Br 4p": 78, "Ag 4d": 21, "the rest": 1}, "shares_within_0.3_eV_of_the_conduction_band_bottom_percent": {"Br 4p": 78, "Po 6p": 8, "Ag 4d": 6, "the rest": 9}, "shares_of_the_highest_filled_state_percent": {"Br 4p": 84, "Ag 4d": 16}, "shares_of_the_lowest_empty_state_percent": {"Br 4p": 74, "Po 6p": 14, "Ag 4d": 4, "the rest": 9}}, "structure": {"cell": {"a": 10.889, "b": 10.382, "c": 7.078, "beta": 113.25}, "sites": [["Ag", "4i", 0.1476, 0, 0.5829], ["Po", "2a", 0, 0, 0], ["Br", "4i", 0.2576, 0, 0.3152], ["Br", "4i", 0.4172, 0, 0.8293], ["Br", "8j", 0.0776, 0.1878, 0.7919]], "relaxed_in": "r²SCAN+rVV10", "starting_structure": "a guess, made by putting other elements into another crystal's structure, with its cell estimated from like compounds, by learned potentials and a fit to DFT's volumes"}, "ground_state": {"method": "r²SCAN+rVV10", "program": "our DFT code", "energy_above_hull_meV_per_atom": 64, "magnetic_order": "none"}, "notes_on_the_results": {"notes": ["Part of Po 6p lies far down, among the s bands, which pull its lower mark down to −12.0 eV, and can pull its centre too, which comes out at −4.92 eV, so neither is given as a value."]}, "run_times": {"this_property": ["Our DFT code, r²SCAN+rVV10 single point with density of states (11 atoms, 4×4×4 k-mesh, 576-point k-mesh for the density of states): 22 s on 16 vCPUs (AMD EPYC)."]}}